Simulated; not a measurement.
{"material": "amorphous Si₀.₆Mg₀.₄O₁.₁₆N₀.₂₉ on monolayer MoS₂", "family": "amorphous insulators on monolayer channels", "design": {"channel": "MoS2", "host": "Si", "guest": "Mg", "share": 0.4, "nitrogen": 0.2}, "what": "one periodic stack of amorphous Si₀.₆Mg₀.₄O₁.₁₆N₀.₂₉ and monolayer MoS₂, with two interfaces", "formula": "Mg22Mo12H8N16O68S24Si33", "method": "A stack is periodic, with one perfect trigonal prismatic sheet of 12 formula units between the two faces of a film of the insulator. The film was melted and quenched alone by the learned potential PET-MAD, with every mass set to 25 u, and four hydrogens on each face, which extra anions balance (two H₂O in an oxide). Restraints kept it within 21 Å, the anions apart, and each hydrogen on an anion near its face. That potential, with D3's dispersion, laid the sheet on the film and set the stack's height. Then r²SCAN+rVV10 relaxed its atoms for up to about eight steps at Γ, and r²SCAN at one other k-point lined up the sheet and the film's middle by the potentials at their atoms. The insulator's edges are medians over 6 cells of the glass alone, which PET-MAD quenched and r²SCAN relaxed. They are from PBE0 with 1/ε∞ of exact exchange, in one snapshot of PET-MAD's zero-point and 300 K vibrations. The sheet is cut from the 2H crystal, as r²SCAN+rVV10 relaxes that. Its edges are the free sheet's in HSE06, each moved as spin–orbit coupling moves r²SCAN's. The code is our DFT code, but for the crystal, the spin–orbit shifts and the glass's ε∞, which are VASP's.", "check_against_measurements": {"summary": "This method failed its check, against 20 barriers for holes by photoemission on MoS₂ and WS₂ of one or more layers. A change of insulator was 1.31 eV off (root mean square), where 0.5 was allowed and predicting no change gives 1.28. The values were 1.0 eV off, and the worst, one each of TiO₂ and ZnO, 2.5 eV. Three changes of channel on silica were 0.95 eV off, against 0.57. Six conduction edges by internal photoemission were from 0.4 eV too low to 1.4 eV too high. These figures are from before hydrogen was tethered to the anions in the melt. The channel's gap, which the barrier for electrons subtracts, is unchecked, as are the density, the permittivity and the bonds.", "properties": {}}, "caveats": ["The barriers rest on the dipoles of the film's faces, which the potential and the assumed amount of hydrogen set, and the standard errors leave that out. The potential feels no long-range field, and nothing keeps a film unpolarised. So a stack's barriers are for the film's middle, between faces whose own can differ by 2 eV. An insulator that is grown on a sheet may meet it quite differently, and its screening of the sheet's gap isn't included.", "A stack has a gap if r²SCAN gives it over 0.3 eV at its one k-point. The others are averaged in, and the mean is unsound if they are the majority.", "By our own rule, a cell is partly crystallised if its cations' strongest Bragg peak is over half a perfect crystal's. Glassy ones have 0.15 to 0.4 of it, and some lie between.", "The hybrid's gaps of these glasses can miss those of real films by about 2 eV either way. Silica's is 9.9 eV against a measured 8.9 (Afanas'ev and Stesmans, 2000).", "The quick quench leaves defects in some films, such as molecules of water, or silicon with under four anions."], "against_photoemission": "This very pair wasn't compared. In the check's SiO₂ on monolayer MoS₂, the insulator's conduction edge over the channel's valence edge is 1.41 eV above one group's measured value. In the check's SiO₂ on multilayer MoS₂, the insulator's conduction edge over the channel's valence edge is 0.97 eV above one group's measured value. Nitrogen moves the valence edge, and this design may miss by another amount.", "this_stack": {"electron_barrier_ev": 3.043, "hole_barrier_ev": 1.311, "r2scan_gap_at_one_k_point_ev": 1.37}, "mean_of_all_stacks": {"electron_barrier_ev": 2.401, "hole_barrier_ev": 1.954, "percent_with_a_gap": 93.75}, "partly_crystallised": false, "strongest_bragg_peak_of_the_cations": 0.155, "closest_pair_across_without_hydrogen": {"atoms": "S–O", "angstrom": 3.0}, "hydrogens_on_no_anion": 0, "oxygens_with_two_or_more_hydrogens": 0, "silicons_with_under_four_anions": 3, "quench_ps": 14.4, "structure_from_learned_potential": {"lattice_angstrom": [[11.0, 0.0, 0.0], [-5.5, 9.526, 0.0], [0.0, 0.0, 26.5]], "sites_fractional": [["Mo", 0.1556, 0.6703, 0.0653], ["S", 0.8208, 0.3348, 0.0069], ["S", 0.8198, 0.3375, 0.1223], ["Mo", 0.3221, 0.0045, 0.0652], ["S", 0.9898, 0.671, 0.0064], ["S", 0.9884, 0.6699, 0.1239], ["Mo", 0.1555, 0.1701, 0.0649], ["S", 0.8205, 0.8366, 0.0078], ["S", 0.8228, 0.8388, 0.1236], ["Mo", 0.3226, 0.5035, 0.0656], ["S", 0.9891, 0.1697, 0.0062], ["S", 0.9898, 0.1701, 0.1236], ["Mo", 0.4893, 0.8375, 0.0658], ["S", 0.1563, 0.5032, 0.0069], ["S", 0.1551, 0.5034, 0.1238], ["Mo", 0.489, 0.337, 0.065], ["S", 0.156, 0.0041, 0.0064], ["S", 0.1561, 0.0048, 0.124], ["Mo", 0.6546, 0.6696, 0.0658], ["S", 0.3225, 0.3375, 0.0066], ["S", 0.3224, 0.3368, 0.1238], ["Mo", 0.8227, 0.0053, 0.0652], ["S", 0.4888, 0.6709, 0.0071], ["S", 0.4885, 0.6706, 0.1245], ["Mo", 0.6537, 0.1686, 0.065], ["S", 0.3229, 0.8375, 0.0068], ["S", 0.3221, 0.8382, 0.1238], ["Mo", 0.822, 0.5043, 0.0646], ["S", 0.488, 0.1701, 0.0063], ["S", 0.4886, 0.1709, 0.1237], ["Mo", 0.9899, 0.8378, 0.0654], ["S", 0.6552, 0.5041, 0.0063], ["S", 0.6558, 0.5035, 0.1241], ["Mo", 0.9884, 0.3352, 0.0651], ["S", 0.6548, 0.0027, 0.0066], ["S", 0.6566, 0.0051, 0.1243], ["O", 0.8974, 0.4726, 0.5319], ["Si", 0.0845, 0.0064, 0.6129], ["O", 0.6213, 0.7993, 0.5511], ["O", 0.1863, 0.2901, 0.5651], ["Mg", 0.8141, 0.8269, 0.5437], ["O", 0.1075, 0.986, 0.384], ["Si", 0.1379, 0.0759, 0.7845], ["O", 0.4724, 0.7222, 0.8227], ["N", 0.4635, 0.6294, 0.3005], ["O", 0.6599, 0.9848, 0.6477], ["O", 0.9639, 0.6543, 0.6538], ["O", 0.1298, 0.2095, 0.4631], ["O", 0.0394, 0.6338, 0.8278], ["Si", 0.8919, 0.2091, 0.3733], ["Si", 0.6883, 0.6876, 0.708], ["Si", 0.9727, 0.2003, 0.8295], ["O", 0.6382, 0.2177, 0.5858], ["Si", 0.8017, 0.5284, 0.6477], ["Mg", 0.6507, 0.9153, 0.8233], ["O", 0.8125, 0.3873, 0.6596], ["O", 0.9988, 0.4907, 0.3026], ["O", 0.8206, 0.8418, 0.7025], ["Si", 0.2317, 0.5871, 0.6135], ["O", 0.2774, 0.8689, 0.8156], ["O", 0.1463, 0.0315, 0.5548], ["O", 0.0533, 0.5027, 0.7089], ["O", 0.9158, 0.4569, 0.8994], ["O", 0.3517, 0.0422, 0.3467], ["N", 0.2155, 0.921, 0.4842], ["Mg", 0.2998, 0.4433, 0.3431], ["Mg", 0.3633, 0.7901, 0.8582], ["Mg", 0.0975, 0.7017, 0.2915], ["Si", 0.5725, 0.9926, 0.6942], ["Si", 0.5691, 0.9584, 0.4607], ["Mg", 0.9925, 0.8332, 0.6939], ["O", 0.8825, 0.1712, 0.5781], ["N", 0.2344, 0.7232, 0.649], ["O", 0.8052, 0.7461, 0.23], ["Si", 0.0088, 0.5037, 0.4846], ["Mg", 0.4442, 0.3405, 0.4805], ["O", 0.6472, 0.8705, 0.4442], ["Si", 0.0026, 0.3565, 0.2771], ["O", 0.4127, 0.1776, 0.5247], ["N", 0.0509, 0.9163, 0.8133], ["N", 0.4222, 0.9889, 0.689], ["O", 0.8846, 0.8524, 0.3163], ["Si", 0.2813, 0.0132, 0.536], ["N", 0.091, 0.7607, 0.7377], ["Mg", 0.47, 0.3165, 0.7772], ["O", 0.969, 0.8554, 0.9066], ["O", 0.9781, 0.026, 0.2434], ["O", 0.9148, 0.9108, 0.6063], ["O", 0.7389, 0.5082, 0.5919], ["Si", 0.3437, 0.3759, 0.5874], ["O", 0.0923, 0.1315, 0.6498], ["N", 0.6303, 0.017, 0.7535], ["O", 0.9311, 0.235, 0.6799], ["Mg", 0.8567, 0.3365, 0.5888], ["N", 0.0677, 0.1817, 0.782], ["Si", 0.8139, 0.9313, 0.4365], ["O", 0.6277, 0.8851, 0.2619], ["Si", 0.7022, 0.178, 0.7816], ["O", 0.4094, 0.4439, 0.8122], ["O", 0.8223, 0.6752, 0.514], ["O", 0.3032, 0.4593, 0.4186], ["Si", 0.2611, 0.8068, 0.4646], ["Si", 0.1125, 0.7913, 0.7993], ["Mg", 0.669, 0.051, 0.5718], ["N", 0.4107, 0.279, 0.6151], ["Mg", 0.073, 0.2915, 0.6234], ["O", 0.6685, 0.0936, 0.4946], ["O", 0.0509, 0.3295, 0.3896], ["O", 0.9866, 0.7033, 0.3567], ["O", 0.5404, 0.9485, 0.8747], ["Mg", 0.8122, 0.0643, 0.2456], ["O", 0.5535, 0.653, 0.6722], ["O", 0.9151, 0.1983, 0.3125], ["O", 0.8519, 0.8192, 0.4108], ["N", 0.4541, 0.495, 0.5423], ["O", 0.6233, 0.6469, 0.7646], ["Si", 0.2991, 0.9103, 0.6422], ["O", 0.8601, 0.0632, 0.3984], ["O", 0.3518, 0.2007, 0.4229], ["O", 0.0538, 0.3774, 0.8372], ["O", 0.0722, 0.4682, 0.6018], ["O", 0.7221, 0.5623, 0.692], ["Mg", 0.2393, 0.3653, 0.7678], ["O", 0.5735, 0.2077, 0.7936], ["O", 0.2037, 0.6102, 0.8891], ["Mg", 0.6797, 0.7373, 0.2807], ["Si", 0.1509, 0.3524, 0.4395], ["N", 0.9098, 0.2719, 0.2264], ["O", 0.9046, 0.4774, 0.4393], ["Mg", 0.8607, 0.0271, 0.6563], ["O", 0.0618, 0.3867, 0.4849], ["Si", 0.4798, 0.1905, 0.5845], ["Si", 0.9338, 0.9249, 0.8586], ["N", 0.2913, 0.1309, 0.759], ["O", 0.8203, 0.3193, 0.7531], ["O", 0.257, 0.2275, 0.3324], ["Si", 0.9071, 0.3552, 0.7013], ["N", 0.2975, 0.4759, 0.637], ["Si", 0.9629, 0.8349, 0.3664], ["Si", 0.7686, 0.519, 0.5291], ["O", 0.4188, 0.8424, 0.4843], ["Mg", 0.3976, 0.0206, 0.7667], ["Si", 0.4715, 0.6018, 0.7901], ["O", 0.2732, 0.8103, 0.4024], ["Si", 0.046, 0.5138, 0.8608], ["Si", 0.2763, 0.1255, 0.3718], ["Mg", 0.1101, 0.023, 0.4624], ["O", 0.8037, 0.156, 0.8249], ["Si", 0.4019, 0.9418, 0.3728], ["O", 0.3467, 0.67, 0.5683], ["N", 0.3739, 0.9969, 0.5857], ["Mg", 0.1135, 0.1847, 0.2825], ["Mg", 0.0142, 0.1889, 0.5241], ["O", 0.4582, 0.8752, 0.3319], ["Si", 0.4793, 0.6543, 0.5514], ["N", 0.1681, 0.9497, 0.6513], ["O", 0.9802, 0.0956, 0.8723], ["Mg", 0.7146, 0.279, 0.4531], ["O", 0.163, 0.3839, 0.283], ["Mg", 0.9163, 0.4935, 0.3685], ["O", 0.3898, 0.3768, 0.7126], ["Si", 0.0947, 0.6616, 0.6911], ["O", 0.0807, 0.8448, 0.2572], ["O", 0.7864, 0.2663, 0.3829], ["N", 0.3126, 0.7481, 0.2515], ["Si", 0.4015, 0.5184, 0.6881], ["O", 0.7786, 0.8556, 0.8398], ["Mg", 0.2912, 0.1766, 0.6807], ["O", 0.6508, 0.3981, 0.4922], ["O", 0.53, 0.0277, 0.4126], ["Si", 0.9478, 0.8657, 0.2547], ["Si", 0.4689, 0.7872, 0.2853], ["O", 0.3551, 0.5703, 0.7412], ["O", 0.1516, 0.6505, 0.484], ["O", 0.903, 0.9768, 0.489], ["H", 0.4242, 0.5691, 0.2684], ["H", 0.3228, 0.8305, 0.2305], ["H", 0.9287, 0.3198, 0.1926], ["H", 0.2852, 0.6691, 0.226], ["H", 0.567, 0.0321, 0.8935], ["H", 0.8881, 0.3737, 0.9192], ["H", 0.8983, 0.8172, 0.9325], ["H", 0.2171, 0.5679, 0.9191]]}, "structure_after_r2scan": {"lattice_angstrom": [[11.0, 0.0, 0.0], [-5.5, 9.526, 0.0], [0.0, 0.0, 26.5]], "sites_fractional": [["Mo", 0.1099, 0.6676, 0.0667], ["S", 0.7759, 0.3335, 0.0083], ["S", 0.7758, 0.3347, 0.1251], ["Mo", 0.2771, 0.0015, 0.067], ["S", 0.9437, 0.6678, 0.008], ["S", 0.9438, 0.6683, 0.1259], ["Mo", 0.1107, 0.1677, 0.0668], ["S", 0.7768, 0.8339, 0.0074], ["S", 0.777, 0.8361, 0.1251], ["Mo", 0.2771, 0.501, 0.0673], ["S", 0.9448, 0.1685, 0.0072], ["S", 0.943, 0.1656, 0.1249], ["Mo", 0.4435, 0.8343, 0.0667], ["S", 0.1106, 0.5005, 0.0083], ["S", 0.1098, 0.5009, 0.1259], ["Mo", 0.4443, 0.3351, 0.067], ["S", 0.1116, 0.0021, 0.0083], ["S", 0.1103, 0.001, 0.126], ["Mo", 0.6105, 0.6682, 0.0667], ["S", 0.2776, 0.335, 0.008], ["S", 0.277, 0.3341, 0.1261], ["Mo", 0.7769, 0.0012, 0.0656], ["S", 0.443, 0.6673, 0.0079], ["S", 0.4441, 0.6682, 0.126], ["Mo", 0.6094, 0.1671, 0.0668], ["S", 0.2767, 0.8346, 0.0078], ["S", 0.2767, 0.8343, 0.1256], ["Mo", 0.7771, 0.5021, 0.0668], ["S", 0.4433, 0.168, 0.0079], ["S", 0.4436, 0.168, 0.126], ["Mo", 0.9439, 0.8348, 0.0668], ["S", 0.6105, 0.5016, 0.0078], ["S", 0.6109, 0.5023, 0.1259], ["Mo", 0.9434, 0.3336, 0.0668], ["S", 0.6091, 0.0011, 0.0075], ["S", 0.6111, 0.0011, 0.1255], ["O", 0.9135, 0.4756, 0.5318], ["Si", 0.0967, 0.0062, 0.6111], ["O", 0.6303, 0.7975, 0.5491], ["O", 0.1961, 0.2879, 0.5637], ["Mg", 0.8232, 0.8244, 0.5427], ["O", 0.1232, 0.9902, 0.3835], ["Si", 0.1426, 0.0742, 0.7868], ["O", 0.4758, 0.7142, 0.8216], ["N", 0.4764, 0.6392, 0.2995], ["O", 0.6686, 0.9833, 0.6466], ["O", 0.9763, 0.6538, 0.6537], ["O", 0.1394, 0.2076, 0.4615], ["O", 0.045, 0.6353, 0.8303], ["Si", 0.9057, 0.2116, 0.3719], ["Si", 0.7, 0.6892, 0.707], ["Si", 0.9777, 0.1983, 0.8317], ["O", 0.6513, 0.218, 0.5852], ["Si", 0.8142, 0.5285, 0.6477], ["Mg", 0.656, 0.9085, 0.8228], ["O", 0.8226, 0.3865, 0.6605], ["O", 0.0177, 0.4983, 0.3034], ["O", 0.8325, 0.8432, 0.7011], ["Si", 0.243, 0.5857, 0.6144], ["O", 0.2831, 0.8692, 0.8159], ["O", 0.1591, 0.0288, 0.5529], ["O", 0.0621, 0.5029, 0.7106], ["O", 0.9225, 0.468, 0.9041], ["O", 0.3684, 0.0493, 0.3463], ["N", 0.2284, 0.9192, 0.4824], ["Mg", 0.3144, 0.449, 0.3431], ["Mg", 0.3683, 0.7857, 0.856], ["Mg", 0.1154, 0.7106, 0.2938], ["Si", 0.582, 0.9912, 0.6934], ["Si", 0.5809, 0.9573, 0.4606], ["Mg", 0.0036, 0.8338, 0.6921], ["O", 0.8937, 0.1693, 0.5788], ["N", 0.2456, 0.7222, 0.65], ["O", 0.8229, 0.7535, 0.2288], ["Si", 0.0195, 0.5017, 0.4835], ["Mg", 0.46, 0.3419, 0.4809], ["O", 0.6576, 0.8702, 0.4415], ["Si", 0.0184, 0.3638, 0.2768], ["O", 0.4269, 0.1739, 0.523], ["N", 0.057, 0.9156, 0.8162], ["N", 0.4325, 0.9901, 0.6886], ["O", 0.9009, 0.8584, 0.3157], ["Si", 0.295, 0.0101, 0.5346], ["N", 0.0985, 0.7616, 0.7383], ["Mg", 0.4885, 0.3148, 0.7763], ["O", 0.9672, 0.8577, 0.9123], ["O", 0.9935, 0.033, 0.2428], ["O", 0.9269, 0.9114, 0.6044], ["O", 0.7529, 0.5093, 0.5915], ["Si", 0.3539, 0.3731, 0.5859], ["O", 0.1044, 0.1309, 0.6487], ["N", 0.6432, 0.0123, 0.752], ["O", 0.9437, 0.2361, 0.6797], ["Mg", 0.8695, 0.3363, 0.5891], ["N", 0.0754, 0.1829, 0.7848], ["Si", 0.8252, 0.9335, 0.4355], ["O", 0.645, 0.8932, 0.2602], ["Si", 0.7106, 0.1709, 0.781], ["O", 0.4255, 0.4395, 0.8107], ["O", 0.837, 0.6756, 0.5129], ["O", 0.3142, 0.4623, 0.4183], ["Si", 0.2736, 0.8057, 0.4619], ["Si", 0.1177, 0.7911, 0.8001], ["Mg", 0.6796, 0.0502, 0.5716], ["N", 0.4205, 0.2752, 0.6128], ["Mg", 0.0862, 0.2915, 0.623], ["O", 0.6827, 0.0908, 0.4948], ["O", 0.063, 0.3326, 0.3892], ["O", 0.9999, 0.7071, 0.3567], ["O", 0.5449, 0.9411, 0.8748], ["Mg", 0.8287, 0.0738, 0.2467], ["O", 0.5658, 0.6536, 0.6708], ["O", 0.9365, 0.2021, 0.3114], ["O", 0.8658, 0.823, 0.4099], ["N", 0.4639, 0.4932, 0.5409], ["O", 0.6343, 0.6512, 0.7634], ["Si", 0.3104, 0.9088, 0.6413], ["O", 0.8729, 0.0659, 0.3975], ["O", 0.3701, 0.2075, 0.4226], ["O", 0.0474, 0.371, 0.8439], ["O", 0.0833, 0.4676, 0.6028], ["O", 0.7345, 0.5638, 0.6917], ["Mg", 0.2598, 0.3462, 0.7632], ["O", 0.581, 0.2, 0.7928], ["O", 0.2102, 0.6074, 0.8889], ["Mg", 0.6933, 0.7424, 0.2786], ["Si", 0.1626, 0.3527, 0.4392], ["N", 0.9156, 0.2818, 0.2275], ["O", 0.912, 0.4716, 0.4388], ["Mg", 0.872, 0.0287, 0.654], ["O", 0.0723, 0.3849, 0.4848], ["Si", 0.4921, 0.1884, 0.583], ["Si", 0.9383, 0.9239, 0.8614], ["N", 0.2956, 0.1345, 0.7594], ["O", 0.8301, 0.3137, 0.7537], ["O", 0.2725, 0.2332, 0.3328], ["Si", 0.918, 0.3546, 0.702], ["N", 0.3088, 0.4721, 0.6364], ["Si", 0.978, 0.8402, 0.3661], ["Si", 0.7832, 0.5196, 0.5287], ["O", 0.4296, 0.8389, 0.4826], ["Mg", 0.3988, 0.0171, 0.7655], ["Si", 0.4798, 0.5962, 0.7887], ["O", 0.2907, 0.8139, 0.3995], ["Si", 0.0479, 0.5133, 0.8634], ["Si", 0.2917, 0.1312, 0.3723], ["Mg", 0.1186, 0.0201, 0.464], ["O", 0.8073, 0.1482, 0.826], ["Si", 0.4208, 0.951, 0.3727], ["O", 0.3563, 0.6677, 0.5685], ["N", 0.3869, 0.9943, 0.5846], ["Mg", 0.1265, 0.189, 0.2841], ["Mg", 0.0233, 0.1873, 0.5234], ["O", 0.4888, 0.8945, 0.3321], ["Si", 0.4881, 0.652, 0.5501], ["N", 0.1799, 0.949, 0.6498], ["O", 0.9861, 0.0935, 0.8745], ["Mg", 0.7209, 0.2729, 0.4516], ["O", 0.178, 0.389, 0.2812], ["Mg", 0.9288, 0.4961, 0.3683], ["O", 0.4134, 0.3759, 0.7097], ["Si", 0.1054, 0.6616, 0.6921], ["O", 0.0973, 0.8519, 0.2575], ["O", 0.7977, 0.2668, 0.3796], ["N", 0.3305, 0.7684, 0.2544], ["Si", 0.4163, 0.5149, 0.6863], ["O", 0.7831, 0.8502, 0.8423], ["Mg", 0.3042, 0.172, 0.6783], ["O", 0.665, 0.3972, 0.4925], ["O", 0.5436, 0.0352, 0.4145], ["Si", 0.9641, 0.8728, 0.2545], ["Si", 0.4879, 0.7999, 0.2856], ["O", 0.3645, 0.5598, 0.7397], ["O", 0.1628, 0.6475, 0.479], ["O", 0.9115, 0.977, 0.4885], ["H", 0.4294, 0.5785, 0.2681], ["H", 0.3397, 0.8578, 0.2389], ["H", 0.9118, 0.336, 0.1975], ["H", 0.3024, 0.6991, 0.2253], ["H", 0.5691, 0.0293, 0.8898], ["H", 0.8781, 0.3748, 0.918], ["H", 0.8846, 0.774, 0.9238], ["H", 0.2408, 0.5522, 0.9076]]}, "definitions": "The barrier for holes is the channel's valence edge less the insulator's, and that for electrons is the insulator's conduction edge less the channel's. By our own rule, the glass's valence edge passes over one filled level for every 20 anions, which in oxides usually puts it 0.2 to 0.7 eV under the highest, and with nitrogen can put it further. Its conduction edge passes over up to as many empty levels that are spread over fewer than ten atoms.", "run_times": ["r²SCAN and HSE06 on the channel in our DFT code, 2 runs (3 to 12 atoms): 8 to 30 s each on 16 vCPUs (AMD EPYC, Intel Xeon).", "melt, quench and vibrations of the glass with PET-MAD, 6 runs (123 atoms): 1,501 to 3,233 s each on 4 vCPUs (AMD EPYC, Intel Xeon).", "r²SCAN relaxation of the glass in our DFT code, 6 runs (123 atoms): 155 to 397 s each on 16 vCPUs (AMD EPYC).", "levels of the glass in our DFT code, once with HSE06 and twice with dielectric-dependent PBE0, 6 runs (123 atoms): 202 to 464 s each on 16 vCPUs (AMD EPYC, Intel Xeon).", "melt and quench of the film with PET-MAD, 16 runs (147 atoms): 1,793 to 3,289 s each on 4 vCPUs (AMD EPYC).", "relaxation of the sheet on the film with PET-MAD and D3, 16 runs (183 atoms): 281 to 865 s each on 4 vCPUs (AMD EPYC, Intel Xeon).", "r²SCAN+rVV10 relaxation of the stack in our DFT code, 16 runs (183 atoms): 48 to 114 s each on 16 vCPUs (AMD EPYC)."]}